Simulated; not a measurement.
{"formula": "FeBO3", "space_group": "Pnma", "property": "refractive index and optical absorption", "method": {"name": "r²SCAN+U by independent particles, moved to HSE06's gap, without excitons, local fields, phonons or spin–orbit coupling", "program": "dft", "known_error": "We have no test on magnets, and in our tests on 54 other crystals with direct gaps over 1.2 eV, it missed the refractive index measured below the gap by 3% on average."}, "notes": ["In a magnet one shift for all transitions is crude, and those within an ion's own shell, which colour many such crystals, are missing.", "The onsets share the error of HSE06's gap. In our tests on 44 magnetic insulators of 3d metals, HSE06 missed the measured gap, mostly an edge of absorption, by 0.7 eV on average, and was usually too wide.", "Coordinates of k are in the reciprocal axes of the conventional cell.", "The remaining notes are on the crystal's structure and ground state.", "In our tests on oxides, the gap in r²SCAN with a U missed measured ones by 0.5 eV on average, and was about as often too wide as too narrow.", "r²SCAN+U can choose the wrong magnetic order, or give one to a crystal that really has none."], "values": {"refractive_index_at_long_wavelengths": 2.04, "electronic_permittivity": 4.16, "refractive_index_at_589_nm": 2.13, "refractive_index_at_589_nm_by_polarisation": {"along a": 2.13, "along b": 2.15, "along c": 2.11}, "birefringence_at_long_wavelengths": 0.032, "birefringence_at_589_nm": 0.037, "abbe_number": 14, "onset_of_direct_absorption_at_1_per_μm_eV": 3.63, "onset_above_band_gap_eV": 0.07, "onset_of_direct_absorption_at_10_per_μm_eV": 3.77, "direct_absorption_at_589_nm_per_μm": 0, "efficiency_of_an_ideal_solar_cell_0.5_μm_thick_by_direct_absorption_percent": 0.8}, "measured": ["Measured on FeBO3 (calcite type, R-3c): refractive index 2.1 (single crystal, at 525 nm).", "Measured on FeBO3 (R-3c): refractive index 2.101 (single crystal, at 1150 nm, in the basal plane, spectroscopic ellipsometry).", "Measured on FeBO3 (R-3c): refractive index 2.022 (single crystal, at 1150 nm, along c, spectroscopic ellipsometry)."], "structure": {"cell": {"a": 5.654, "b": 7.479, "c": 4.39}, "sites": [["Fe", "4a", 0, 0, 0], ["B", "4c", 0.1303, 0.25, 0.4954], ["O", "4c", 0.0373, 0.25, 0.2081], ["O", "8d", 0.1854, 0.0926, 0.6444]], "relaxed_in": "r²SCAN+U (U = 2.5 eV on Fe)", "starting_structure": "a calculated one from the Open Quantum Materials Database"}, "ground_state": {"method": "r²SCAN+U", "program": "dft", "energy_above_hull_meV_per_atom": 38, "magnetic_order": "antiferromagnetic"}, "notes_on_the_results": {"notes": ["Every transition is moved up by 1.04 eV, which makes the least direct gap 3.56 eV, as in HSE06. That is also its band gap.", "The transition across r²SCAN+U's least direct gap, at the zone-boundary point k = (0, 0.5, 0.5), is weak: its Kane energy 2|p|²/m is 0.05 eV, as a mean over polarisations (0.16 along a, 0.00 along b and 0.00 along c). No transition at that point up to 3.0 eV higher has a mean Kane energy of 1 eV.", "The polarisations' onsets lie close together: their spread, from where one reaches 1 per μm to where all do, is 0.03 eV.", "Up to 11 eV, the mean ε₂, smoothed by 0.1 eV, has peaks of 4.2 at 4.0 eV, 4.2 at 4.8 eV, 2.6 at 7.1 eV and 2.9 at 10.6 eV.", "The remaining notes are on the crystal's structure and ground state.", "The crystal lies 38 meV per atom above another structure of this formula, a measured one (COD 1511131) in space group R-3c."]}, "run_times": {"this_property": ["HSE06 single point with band energies (20 atoms, 54 k-points, bands at 8 k-points, spin-polarised): 35 s on 16 vCPUs (AMD EPYC).", "r²SCAN+U single point with independent-particle optics (20 atoms, 210 k-points, 105-point k-mesh for the optics, 141 bands, k·p interpolation between the k-points, spin-polarised): 43 s on 16 vCPUs (AMD EPYC).", "r²SCAN+U single point with independent-particle optics (20 atoms, 210 k-points, 1 k-point for the optics, 49 empty bands, spin-polarised): 34 s on 16 vCPUs (AMD EPYC).", "Together these used 30 vCPU-minutes."]}}